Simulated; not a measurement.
{"formula": "Sr2PdF6", "space_group": "Cmce", "property": "Seebeck coefficient against doping and temperature", "of": {"carriers": "electrons"}, "method": {"name": "Boltzmann equation at a constant relaxation time, on HSE06's bands with spin–orbit coupling, as our own script fitted them to its levels and r²SCAN's", "program": "The DFT code and BoltzTraP2 26.3.1", "known_error": "In our only tests with gaps over 1 eV in r²SCAN, on three oxides and TiCoSb, whose gaps reach 2.2 eV, it fell short of all 14 measured coefficients, typically by a third. Our checks add no k-points between the lines that a note describes, so a value can occasionally be off by several times what they show, above all where many bands cross near an edge, as in a supercell."}, "notes": ["Each mass is that of one parabolic band with as many electrons and the same conductivity or Seebeck coefficient.", "The values without an axis are for grains of all orientations side by side.", "While one sign of carrier conducts, the coefficient depends on how the relaxation time changes with energy, and not on its length. The second set of values has scattering in proportion to the density of states, which in doped crystals missed measurements by more, nearly always falling short, and sometimes had the wrong sign.", "Doping only moves the Fermi level in the static crystal's bands, which is crude at 10²¹ per cm³. Phonon drag and polarons are left out, and whether the crystal can be so doped or so heated isn't calculated.", "The remaining notes are on the crystal's structure and ground state.", "In our tests on compounds of Rh, Ir, Pd, Pt or Au with oxygen or a halogen, the gap in r²SCAN was typically 30 to 50% narrower than HSE06's, which may itself be too wide."], "caution": "Some of these results are doubtful; see the notes after them.", "values": {"net_doping_per_cm3": [1e+18, 1e+19, 1e+20, 1e+21], "seebeck_coefficient_microvolt_per_K": {"300 K": [-824, -626, -427, -224], "600 K": [-828, -630, -431, -227], "900 K": [-828, -629, -430, -227]}, "seebeck_coefficient_with_scattering_by_density_of_states_microvolt_per_K": {"300 K": [-833, -635, -436, -235], "600 K": [-838, -640, -441, -238], "900 K": [-836, -638, -439, -235]}, "seebeck_coefficient_by_axis_microvolt_per_K": {"a": {"300 K": [null, null, null, null], "600 K": [null, null, null, null], "900 K": [null, null, null, null]}, "b": {"300 K": [-820, -621, -422, -220], "600 K": [-826, -628, -429, -225], "900 K": [-827, -628, -429, -225]}, "c": {"300 K": [-831, -632, -434, -231], "600 K": [-832, -633, -434, -231], "900 K": [-830, -632, -433, -229]}}, "conductivity_over_relaxation_time_1e18_per_ohm_m_s": {"300 K": [0.00069, 0.0069, 0.069, 0.65], "600 K": [0.0004, 0.004, 0.04, 0.37], "900 K": [0.00028, 0.0028, 0.027, 0.26]}, "conductivity_over_relaxation_time_by_axis_1e18_per_ohm_m_s": {"a": {"300 K": [null, null, null, null], "600 K": [null, null, null, null], "900 K": [null, null, null, null]}, "b": {"300 K": [0.00088, 0.0088, 0.087, 0.82], "600 K": [0.00049, 0.0049, 0.049, 0.46], "900 K": [0.00034, 0.0034, 0.034, 0.32]}, "c": {"300 K": [0.00094, 0.0094, 0.093, 0.89], "600 K": [0.00056, 0.0056, 0.056, 0.53], "900 K": [0.0004, 0.004, 0.04, 0.37]}}, "fermi_level_above_the_conduction_band_bottom_eV": {"300 K": [-0.22, -0.16, -0.1, -0.03], "600 K": [-0.46, -0.34, -0.22, -0.1], "900 K": [-0.7, -0.53, -0.35, -0.16]}, "conductivity_mass_in_electron_masses": {"300 K": [41, 41, 41, 43], "600 K": [71, 71, 71, 75], "900 K": [100, 100, 100, 110]}, "seebeck_mass_in_electron_masses": {"300 K": [13, 13, 13, 12], "600 K": [6.7, 6.7, 6.6, 6.0], "900 K": [4.4, 4.4, 4.4, 4.0]}, "highest_power_factor_over_relaxation_time_1e10_W_per_m_K2_s": {"300 K": 3.3, "600 K": 1.9, "900 K": 1.3}, "doping_at_that_power_factor_per_cm3": {"300 K": 1e+21, "600 K": 1e+21, "900 K": 1e+21}, "seebeck_coefficient_at_that_power_factor_microvolt_per_K": {"300 K": -224, "600 K": -227, "900 K": -227}, "gap_of_these_bands_eV": 3.91}, "structure": {"cell": {"a": 16.567, "b": 5.811, "c": 5.806}, "sites": [["Sr", "8d", 0.3362, 0, 0], ["Pd", "4a", 0, 0, 0], ["F", "8e", 0.25, 0.2417, 0.25], ["F", "16g", 0.0861, 0.1673, 0.8322]], "relaxed_in": "r²SCAN", "starting_structure": "a guess, made by putting other elements into another crystal's structure, and relaxing or resizing it with learned potentials"}, "ground_state": {"method": "r²SCAN", "program": "dft", "energy_above_hull_meV_per_atom": 1, "magnetic_order": "none"}, "notes_on_the_results": {"notes": ["The electrons are so heavy that they may hop rather than move in bands, which the calculation assumes.", "The bands are r²SCAN's, corrected by a fit to HSE06's own levels at 36 k-points. Near the edges the fit misses a point that is left out of it by about 2 meV, on average.", "The bands have a gap of 3.91 eV, against a gap of 1.97 eV in r²SCAN with spin–orbit coupling.", "Within 0.3 eV of their bottom, the conduction bands have minima at the zone-boundary point k = (0.5, 0.5, 0.5) (one valley, shared by 2 bands). Here k is in the reciprocal axes of the conventional cell. Valleys with a barrier of under 15 meV between them count as one. Where two bands cross, the interpolation can make the crossing look like a valley.", "The sums count the calculated bands' states within 1.2 eV of the band edges, with BoltzTraP2's limit on the Fermi function's argument (fd._FD_XMAX) set to 60. For the second set, our script finds the mean squared velocity at each energy in bins of 0.005 meV, on up to eight randomly shifted k-meshes.", "BoltzTraP2 interpolated the bands from 123 k-points that symmetry leaves distinct, and misses further points near the edges by about 1 meV. The crystal's lattice planes lie up to 8.3 Å apart, so each k-point near a band edge was put on a line of 16 across the zone, at right angles to those planes. As a check, the sums were repeated with lines of half as many, and with a Fourier series that is smoother from one line to the next, each time with other random shifts. That changes the given tables of Seebeck coefficients and conductivities by 2% or less, with a coefficient's size taken as at least 86 μV/K and at most 500. Any that it changes by over 5%, or doesn't give, is null, as is an axis's coefficient wherever its conductivity is. So is any mass or power factor that rests on one, or itself changes by over 10%, or whose best doping isn't settled.", "The highest power factor is sought among the dopings of 10¹⁷ to 10²¹ per cm³ that give the coefficient the carriers' own sign, and leave the Fermi level within 0.5 eV of the gap. At 300, 600 and 900 K it is still rising at one of those limits."]}, "run_times": {"this_property": ["r²SCAN+SOC single point with band energies, 3 runs (18 atoms, 36 k-points): from 19 s (bands at 40 k-points) to 35 s (bands at 36 k-points) on 16 vCPUs, summing to 73 s.", "Gaussian-process model of a hybrid's correction to the bands, 3 runs: 1 s each on 4 vCPUs (AMD EPYC), summing to 3 s.", "HSE06+SOC single point with band energies, 3 runs (18 atoms, 15 k-points, light settings): from 2.7 min (bands at 9 k-points) to 3.2 min (bands at 12 k-points) on 16 vCPUs (Intel Xeon), summing to 8.9 min.", "r²SCAN+SOC single point with band energies (18 atoms, 36 k-points, bands at 93 k-points): 66 s on 16 vCPUs (Intel Xeon).", "BoltzTraP2, band interpolation and Boltzmann transport, 3 runs (18 atoms, 10 bands): from 13 s (69 irreducible k-points) to 14 s (123 irreducible k-points) on 4 vCPUs (AMD EPYC), summing to 40 s.", "BoltzTraP2, band interpolation and search for valleys (18 atoms, 10 bands, 36 irreducible k-points): 2 s on 4 vCPUs (AMD EPYC).", "Together these used 3.0 vCPU-hours."]}}